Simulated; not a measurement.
{"material": "amorphous La₅₂Nb₄₈ oxide", "nominal_atomic_percent": {"La": 17.45, "Nb": 16.11, "O": 66.44}, "how_its_cells_were_made": "The learned potential PET-MAD-S 1.6 cooled 6 melts of about 101 atoms (starting temperature 3600 to 4400 K) at 80 to 96 K/ps, with its pressure corrected to DFT's, to 45% of their starting temperature, and then to 300 K in a few ps. VASP, in r²SCAN+rVV10 without spin, then relaxed each glass's atoms and volume at 0 K. Springs kept the hot anions from pairing. So fast a quench leaves more disorder than a real glass has, and the composition may really crystallise or unmix.", "cell": "Number 5 of 6. One cell's values scatter about the glass's.", "atoms_in_the_cell": {"La": 18, "Nb": 16, "O": 67}, "structure": {"method": "A learned potential's quench, last relaxed in r²SCAN+rVV10 by our DFT code.", "cubic_cell_side_angstrom": 11.424, "positions_angstrom": {"La": [[6.17, 3.03, 4.15], [10.84, 9.59, 8.93], [9.98, 2.97, 5.58], [1.5, 7.9, 1.66], [2.42, 3.69, 6.17], [9.51, 6.56, 6.89], [2.95, 10.1, 10.3], [7.1, 8.16, 9.46], [1.89, 7.74, 6.31], [4.73, 1.8, 8.63], [1.17, 1.55, 2.97], [9.65, 5.18, 11.37], [6.62, 8.5, 4.81], [1.19, 2.15, 10.1], [7.37, 0.35, 0.38], [10.58, 9.27, 4.43], [7.75, 11.41, 7.13], [5.35, 7.59, 1.34]], "Nb": [[4.12, 2.07, 0.8], [0.52, 5.49, 3.91], [11.01, 10.69, 1.06], [8.77, 8.67, 0.98], [8.42, 5.83, 3.19], [0.91, 6.2, 9.35], [2.31, 4.97, 0.44], [4.83, 9.68, 7.68], [4.22, 0.46, 5.29], [4.25, 10.66, 2.46], [8.56, 0.53, 3.66], [6.95, 4.47, 7.67], [1.49, 0.6, 6.98], [4.25, 6.09, 4.25], [5.95, 4.4, 10.66], [8.93, 2.54, 8.97]], "O": [[5.32, 4.35, 8.9], [8.9, 4.13, 7.43], [0.92, 9.83, 0.04], [5.79, 2.36, 10.97], [11.35, 1.06, 0.77], [7.85, 7.73, 2.31], [4.92, 9.06, 9.59], [4.09, 4.22, 4.48], [10.26, 5.69, 2.67], [4.34, 7.35, 5.59], [6.23, 8.52, 7.24], [7.62, 1.57, 2.45], [9.66, 10.15, 11.12], [1.83, 4.5, 10.03], [3.29, 10.45, 4.07], [10.54, 8.59, 1.75], [4.91, 2.03, 6.08], [7.05, 2.49, 7.99], [0.73, 3.57, 4.14], [8.37, 10.33, 4.84], [3.3, 1.05, 10.49], [2.18, 2.97, 0.87], [3.03, 0.79, 1.94], [8.29, 4.34, 4.26], [6.24, 4.71, 6.06], [10.52, 6.11, 9.09], [4.19, 4.18, 0.07], [1.54, 5.36, 2.19], [8.67, 7.24, 4.72], [9.59, 1.48, 7.57], [5.68, 9.47, 2.86], [7.08, 9.34, 0.24], [8.95, 7.4, 11.04], [1.01, 0.01, 8.8], [5.17, 0.27, 0.99], [3.55, 7.07, 2.84], [10.84, 5.31, 5.45], [2.44, 1.33, 5.19], [8.36, 1.05, 9.86], [5.5, 10.5, 5.91], [10.38, 3.2, 10.01], [5.85, 11.16, 8.5], [0.61, 10.69, 6.07], [7.8, 4.04, 10.09], [2.53, 2.35, 8.09], [11.04, 8.26, 6.71], [3.1, 9.02, 7.76], [1.25, 8.02, 9.4], [6.13, 6.22, 10.96], [4.92, 2.89, 2.17], [5.23, 0.7, 3.74], [8.74, 9.47, 8.22], [0.49, 2.15, 6.65], [0.43, 10.59, 2.77], [1.64, 5.76, 7.66], [7.92, 1.55, 5.17], [6.04, 6.26, 3.55], [2.17, 5.78, 4.93], [7.86, 5.11, 1.56], [3.52, 9.38, 1.18], [9.01, 10.67, 2.12], [10.26, 1.2, 3.86], [7.48, 6.21, 8.17], [3.46, 11.41, 7.21], [3.18, 6.6, 0.29], [0.64, 7.54, 3.92], [0.56, 6.06, 11.41]]}}, "density": {"method": "The volume that VASP's r²SCAN+rVV10 gave after the learned potential's quench.", "known_error": "It was 4% from the measured density (root mean square) in 45 oxide glasses and dense films.", "g_per_cm3": 5.63}, "thermal_conductivity": {"method": "Calculated by the harmonic theory of Allen and Feldman, in r²SCAN+rVV10 without spin, by our plane-wave PAW DFT code. That relaxed the cell's atoms again at its volume, to 0.003 eV/Å, and found its force constants by perturbation theory, at 500 eV and Γ. They were interpolated to 4×4×4 wavevectors, with the long-ranged forces of the Born charges. A mode's diffusivity sums its couplings to the others by the heat flux, and we gave that sum's delta function a Gaussian's standard deviation of 0.96 meV, which is four spacings of the lower half of the modes. The modes have Bose–Einstein statistics, and the structure is frozen at every temperature. Anharmonicity, the long free paths of sound waves, any electrons' heat and a film's interfaces are left out.", "known_error": "It usually reads low, and it failed its check on films. For about 55 bulk oxide glasses at room temperature, it gave a median 0.8 of the measured value, and 0.65 to 1.1 for eight in ten. About a quarter of those were measured as diffusivities, which we multiplied by our own heat capacities. For 19 oxide and nitride films the median was 0.8 too, but that range was 0.5 to 1.6, and it predicted the changes between one laboratory's films no better than assuming none. In–Zn and In–Ga–Zn oxides read 0.45 to 0.75, and no oxide of Hf or Zr could be checked. Other temperatures are nearly unchecked, and the cold values can be much lower still, as Si₃N₄'s was at 100 K.", "cautions": ["Some of these results are doubtful; see the notes after them."], "at_300_k_w_per_m_k": 0.736, "along_x_y_and_z_at_300_k_w_per_m_k": [0.758, 0.688, 0.761], "by_temperature_w_per_m_k": {"100 K": 0.401, "150 K": 0.53, "200 K": 0.623, "250 K": 0.689, "300 K": 0.736, "400 K": 0.795, "500 K": 0.828, "600 K": 0.848}, "notes_on_the_results": {"cautions": ["In this cell, some interpolated modes away from Γ are imaginary, and are left out."]}}, "dielectric_response": {"method": "Perturbation theory in r²SCAN+rVV10 by our DFT code, on a shifted 2×2×2 mesh, with the ions' part from the harmonic modes at Γ. One soft mode can dominate that part in a cell.", "known_error": "These weren't themselves checked against measurements. In 356 oxide cells both constants were a median 2% above those of a method in VASP, whose static constant erred by about 25% against measured oxides. That one was 1.6 to 1.8 times too high for five of nine films with much La or Zr, and only 0.4 to 0.6 of the four highest measured constants, those of Nb₂O₅, SrTa₂O₆, LaLuO₃ and a bismuth borate.", "electronic_dielectric_constant": 4.4, "static_dielectric_constant": 25.9, "mean_born_charges_e": {"La": 4.37, "Nb": 5.56, "O": -2.5}}, "run_times": ["r²SCAN+rVV10 relaxation, perturbation theory with a field and Allen–Feldman sums in our DFT code (101 atoms): 720 s on 16 vCPUs (AMD EPYC)."]}